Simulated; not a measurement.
{"material": "amorphous SiO₂/largely crystalline HfO₂ with an oxide layer of 75% Sr and 25% Te", "family": "dipole layers between amorphous silica and largely crystalline hafnia", "design": {"dopant": "Te", "codopant": "Sr", "share": 75}, "added_cations_1e14_per_cm2": {"Sr": 5.44, "Te": 1.81}, "method": "Learned potentials made this structure. NEP89 quenched the two films, and PET-MAD relaxed them, and then, with every mass set to 25 u, melted the middle of the stack at 5000 K, held it at 3200 K for 4.5 ps, cooled it to 1400 K in 9 ps and then to 100 K, and relaxed it. r²SCAN at 500 eV (PAW, Γ point, dipole correction) then relaxed it for up to 12 steps, towards 0.12 eV/Å. Atoms tagged 0 stayed where the potentials put them, and those tagged 2 moved as one body. The undoped stacks' and crystalline oxides' values were calculated beforehand in the DFT code, with the same PAW files. A threshold shift is the vacuum step of a blank, which is the same stack with a layer of HfO₂, less this stack's.", "check_against_measurements": "This method missed its check: for six elements, differences between mean shifts were 0.32 V off, where 0.25 was allowed and predicting no change gives 0.44. That supports a large change's direction, and not its size. The other quantities are unchecked. Measured with Sr alone, in other stacks: the most negative of five caps of unknown dose (Kirsch et al., Applied Physics Letters, 2008), whose shifts were 0.25 to 0.6 V in size (Sivasubramani et al., VLSI Symposium 2007). No measured shift was compared for Te.", "limits": "There is no silicon channel, gate metal or fixed charge, and the layer was put at the interface by hand. The potentials have no explicit long-range electrostatics. PET-MAD's energies favour large dipoles more than r²SCAN's do, so it probably exaggerates differences between layers. The slab's free faces can set its gap. The melt's height is fixed by an assumed volume for each oxide, which the added thickness mostly repeats.", "note": "This is one small glass. Its step scatters from glass to glass by 0.6 to 1.2 V, depending on the layer, so only the mean of many is a prediction. A state's shares are as the DFT code divides it among the atoms, and another division would give other shares.", "zero_of_the_shifts": "The blank only adds HfO₂ to HfO₂, which should shift nothing, yet its vacuum step lies 0.26 ± 0.05 V from that of the stack with no layer, for an unknown cause. So the zero of these shifts is unsure by about that much, and those from the blank were mostly more negative than the measured ones.", "threshold_shift_of_all_cells_V": {"mean": -1.175, "standard_error": 0.09, "cells": 128, "mean_from_the_stack_with_no_layer": -0.911}, "r2SCAN": {"vacuum_step_hafnia_less_silica_eV": 0.193, "slab_gap_eV": 3.267, "highest_filled_state_shares": {"Si": 0.0, "O": 0.95, "Hf": 0.04, "Sr": 0.01, "Te": 0.0}, "lowest_empty_state_shares": {"Si": 0.03, "O": 0.47, "Hf": 0.03, "Sr": 0.04, "Te": 0.43}, "threshold_shift_V": -2.026, "largest_force_left_eV_per_angstrom": 0.043, "dopants": {"Sr": {"effective_coordination_number": 5.64, "oxygen_bond_angstrom": 2.56, "share_of_its_oxygens_on_Si": 0.52, "share_of_its_oxygens_on_Hf": 0.48}, "Te": {"effective_coordination_number": 3.15, "oxygen_bond_angstrom": 1.909, "share_of_its_oxygens_on_Si": 0.29, "share_of_its_oxygens_on_Hf": 0.71}}, "Si_O_Si_bridges": 44, "oxygens_on_one_Si": 8, "O_O_bonds": 0}, "structure_from_the_learned_potentials": {"cell_angstrom": [10.5, 10.5, 30.0], "elements": "Si O O O O Si O Si O O O O O O O O Si O O O O Si Si O Si Si Si Si O O O O O O O O O Si O O O Si Si O O O Si O Si Si Si Si O O Si O O O O O O O Si Si O O Si Si O Si O O Hf O O O Hf O O Hf O Hf Hf Hf O O O Hf Hf Hf O O O O O O O O O O O Hf O Hf Hf O O O Hf Hf O Hf O Hf O O O O O Hf Hf O O O O O Hf O O O O Hf Hf O Hf O O O O O O O Hf Hf O Sr O Sr Te O Sr O Sr O O Sr Te O O O O Sr", "tags": "111110011001101000000000011101110111111111001001100110110110101100000001212111111121211212121212122122221121111111212222212221112212211122221222111111111111111111", "positions_angstrom": [[1.331, 9.712, 11.738], [6.045, 3.442, 11.44], [4.672, 9.217, 13.003], [1.582, 8.125, 11.541], [4.114, 10.494, 10.698], [8.188, 0.898, 7.098], [1.486, 5.811, 5.449], [4.041, 0.064, 12.318], [10.264, 6.188, 11.576], [5.612, 6.841, 7.445], [10.018, 4.666, 8.708], [8.295, 3.357, 10.162], [9.642, 4.834, 13.747], [2.063, 1.444, 8.069], [8.632, 9.074, 10.767], [3.98, 1.221, 6.12], [5.26, 0.381, 6.691], [0.76, 6.857, 7.764], [5.217, 0.581, 8.291], [10.128, 4.132, 6.202], [8.543, 2.496, 7.424], [6.962, 6.324, 8.244], [1.515, 7.2, 6.358], [6.756, 0.891, 6.286], [4.861, 9.972, 9.4], [1.324, 6.531, 11.383], [9.394, 2.292, 10.735], [4.788, 8.622, 14.585], [9.312, 0.175, 6.123], [3.872, 3.778, 12.668], [7.786, 5.374, 11.853], [2.261, 5.843, 12.476], [3.102, 7.544, 6.572], [10.415, 10.008, 12.446], [5.476, 9.723, 15.515], [2.452, 10.452, 12.666], [6.252, 9.345, 10.009], [10.449, 3.425, 13.477], [1.477, 10.375, 10.279], [10.358, 1.73, 9.544], [6.588, 5.441, 9.608], [5.27, 2.968, 12.83], [1.259, 4.335, 6.162], [4.125, 8.691, 8.706], [1.682, 5.868, 9.953], [7.865, 5.227, 7.378], [2.407, 1.551, 6.438], [8.622, 7.232, 13.382], [9.104, 5.936, 12.67], [0.943, 5.465, 8.585], [9.067, 4.085, 7.457], [7.76, 9.168, 9.399], [4.828, 1.379, 12.763], [0.387, 9.993, 7.988], [8.822, 10.124, 12.083], [7.806, 9.838, 13.254], [1.448, 0.438, 5.742], [8.567, 1.088, 11.408], [6.062, 3.217, 14.181], [7.754, 7.709, 8.677], [10.266, 2.993, 11.92], [8.077, 10.421, 8.443], [7.158, 4.365, 10.738], [2.796, 4.659, 13.456], [0.643, 8.482, 5.805], [5.111, 9.277, 6.366], [0.287, 9.986, 6.365], [4.492, 8.036, 7.25], [2.027, 2.975, 5.705], [0.948, 0.635, 8.989], [1.867, 4.512, 7.665], [1.515, 3.691, 13.772], [8.45, 9.795, 23.013], [6.296, 4.969, 19.406], [4.57, 9.788, 24.499], [5.803, 2.623, 20.251], [9.765, 1.099, 20.44], [5.725, 0.334, 18.545], [1.042, 2.561, 17.089], [2.242, 6.406, 19.062], [0.972, 7.942, 18.784], [4.702, 8.216, 20.453], [0.616, 1.034, 24.11], [10.262, 9.34, 17.554], [7.335, 1.046, 22.73], [8.794, 6.328, 20.798], [5.945, 9.857, 20.79], [5.867, 1.041, 24.123], [7.678, 6.372, 18.845], [3.208, 6.279, 23.019], [3.409, 9.762, 20.878], [1.761, 9.781, 24.537], [6.378, 7.857, 19.276], [4.57, 6.283, 24.501], [3.703, 7.824, 18.789], [1.762, 6.279, 24.538], [0.188, 7.964, 16.032], [7.015, 6.295, 24.551], [1.765, 2.78, 24.537], [1.548, 10.274, 16.868], [4.62, 4.539, 22.535], [0.618, 8.032, 24.114], [4.616, 1.036, 22.538], [0.617, 4.532, 24.113], [2.136, 2.908, 18.901], [3.274, 1.299, 18.755], [4.573, 2.791, 24.492], [8.84, 4.548, 18.867], [7.393, 3.048, 19.074], [10.199, 8.002, 20.404], [3.695, 6.257, 20.839], [4.622, 0.922, 20.27], [8.137, 9.64, 17.285], [10.177, 4.591, 20.4], [9.863, 1.046, 22.526], [3.328, 2.82, 20.871], [9.867, 8.04, 22.53], [4.62, 8.031, 22.541], [9.82, 9.795, 24.484], [5.867, 4.541, 24.125], [8.453, 6.295, 23.019], [3.251, 8.373, 15.219], [7.338, 8.043, 22.733], [7.016, 2.793, 24.545], [7.013, 9.793, 24.542], [2.223, 6.304, 16.961], [4.646, 4.377, 20.413], [8.724, 9.732, 20.913], [2.089, 1.032, 22.722], [9.821, 6.29, 24.492], [8.678, 2.953, 20.905], [8.451, 2.796, 23.014], [3.206, 9.782, 23.02], [0.167, 10.208, 19.368], [7.318, 9.774, 19.179], [0.953, 4.714, 18.79], [9.865, 4.543, 22.529], [2.094, 8.03, 22.729], [7.338, 4.548, 22.735], [2.09, 4.531, 22.724], [0.632, 2.619, 20.224], [9.823, 2.791, 24.486], [5.869, 8.039, 24.128], [3.206, 2.783, 23.015], [7.269, 3.095, 17.112], [7.299, 1.119, 15.625], [0.877, 6.32, 20.727], [5.632, 4.955, 15.878], [1.789, 7.03, 15.344], [3.496, 4.469, 18.775], [7.887, 8.136, 15.43], [8.277, 1.194, 19.109], [3.809, 9.794, 17.394], [7.645, 6.146, 16.89], [8.982, 8.003, 18.829], [6.611, 7.798, 12.171], [0.929, 1.204, 15.727], [5.685, 7.298, 14.425], [9.885, 2.496, 14.652], [3.365, 5.344, 14.777], [9.767, 0.453, 16.167], [9.539, 4.282, 16.593]]}, "structure_after_r2SCAN": {"cell_angstrom": [10.5, 10.5, 30.0], "elements": "Si O O O O Si O Si O O O O O O O O Si O O O O Si Si O Si Si Si Si O O O O O O O O O Si O O O Si Si O O O Si O Si Si Si Si O O Si O O O O O O O Si Si O O Si Si O Si O O Hf O O O Hf O O Hf O Hf Hf Hf O O O Hf Hf Hf O O O O O O O O O O O Hf O Hf Hf O O O Hf Hf O Hf O Hf O O O O O Hf Hf O O O O O Hf O O O O Hf Hf O Hf O O O O O O O Hf Hf O Sr O Sr Te O Sr O Sr O O Sr Te O O O O Sr", "tags": "111110011001101000000000011101110111111111001001100110110110101100000001212111111121211212121212122122221121111111212222212221112212211122221222111111111111111111", "positions_angstrom": [[1.349, 9.73, 11.736], [6.102, 3.438, 11.452], [4.662, 9.232, 12.942], [1.665, 8.161, 11.499], [4.112, 10.53, 10.674], [8.188, 0.898, 7.098], [1.486, 5.811, 5.449], [4.046, 0.097, 12.297], [10.33, 6.268, 11.596], [5.612, 6.841, 7.445], [10.018, 4.666, 8.708], [8.271, 3.329, 10.076], [9.679, 4.882, 13.709], [2.063, 1.444, 8.069], [8.659, 9.064, 10.735], [3.98, 1.221, 6.12], [5.26, 0.381, 6.691], [0.76, 6.857, 7.764], [5.217, 0.581, 8.291], [10.128, 4.132, 6.202], [8.543, 2.496, 7.424], [6.962, 6.324, 8.244], [1.515, 7.2, 6.358], [6.756, 0.891, 6.286], [4.861, 9.972, 9.4], [1.391, 6.569, 11.372], [9.376, 2.291, 10.69], [4.76, 8.646, 14.528], [9.312, 0.175, 6.123], [3.924, 3.813, 12.624], [7.87, 5.371, 11.772], [2.374, 5.898, 12.43], [3.102, 7.544, 6.572], [10.417, 9.981, 12.429], [5.471, 9.742, 15.446], [2.455, 10.5, 12.65], [6.253, 9.342, 9.998], [10.46, 3.467, 13.401], [1.482, 10.397, 10.276], [10.347, 1.732, 9.501], [6.581, 5.434, 9.59], [5.3, 2.984, 12.831], [1.259, 4.335, 6.162], [4.125, 8.691, 8.706], [1.695, 5.876, 9.939], [7.865, 5.227, 7.378], [2.407, 1.551, 6.438], [8.573, 7.236, 13.353], [9.134, 5.976, 12.638], [0.943, 5.465, 8.585], [9.067, 4.085, 7.457], [7.763, 9.166, 9.398], [4.837, 1.4, 12.754], [0.387, 9.993, 7.988], [8.826, 10.109, 12.054], [7.777, 9.812, 13.186], [1.448, 0.438, 5.742], [8.582, 1.073, 11.372], [6.069, 3.236, 14.192], [7.754, 7.709, 8.677], [10.224, 3.044, 11.847], [8.077, 10.421, 8.443], [7.182, 4.357, 10.708], [2.835, 4.677, 13.414], [0.643, 8.482, 5.805], [5.111, 9.277, 6.366], [0.287, 9.986, 6.365], [4.492, 8.036, 7.25], [2.027, 2.975, 5.705], [0.948, 0.635, 8.989], [1.867, 4.512, 7.665], [1.535, 3.712, 13.615], [8.449, 9.952, 22.922], [6.298, 5.112, 19.337], [4.568, 9.945, 24.408], [5.789, 2.769, 20.178], [9.757, 1.238, 20.347], [5.722, 0.469, 18.423], [1.029, 2.679, 17.01], [2.242, 6.556, 18.994], [0.98, 8.086, 18.709], [4.697, 8.368, 20.366], [0.614, 1.19, 24.019], [10.268, 9.45, 17.478], [7.334, 1.203, 22.638], [8.79, 6.475, 20.706], [5.934, 10.03, 20.686], [5.866, 1.198, 24.032], [7.685, 6.506, 18.771], [3.206, 6.436, 22.928], [3.402, 9.922, 20.77], [1.759, 9.938, 24.446], [6.392, 7.986, 19.236], [4.568, 6.439, 24.409], [3.716, 7.968, 18.697], [1.76, 6.435, 24.446], [0.19, 8.046, 15.941], [7.013, 6.451, 24.46], [1.763, 2.936, 24.445], [1.55, 10.368, 16.776], [4.618, 4.695, 22.444], [0.616, 8.188, 24.023], [4.614, 1.193, 22.447], [0.615, 4.688, 24.022], [2.146, 3.061, 18.823], [3.285, 1.465, 18.617], [4.571, 2.947, 24.401], [8.847, 4.691, 18.785], [7.392, 3.199, 19.04], [10.188, 8.137, 20.325], [3.685, 6.41, 20.744], [4.605, 1.072, 20.159], [8.125, 9.746, 17.205], [10.186, 4.734, 20.319], [9.861, 1.202, 22.435], [3.307, 2.977, 20.759], [9.866, 8.196, 22.439], [4.618, 8.187, 22.45], [9.818, 9.951, 24.393], [5.865, 4.698, 24.034], [8.451, 6.451, 22.927], [3.213, 8.437, 15.126], [7.336, 8.199, 22.642], [7.014, 2.949, 24.454], [7.011, 9.949, 24.451], [2.247, 6.437, 16.896], [4.641, 4.529, 20.325], [8.715, 9.869, 20.817], [2.087, 1.188, 22.631], [9.82, 6.446, 24.4], [8.675, 3.101, 20.811], [8.449, 2.952, 22.923], [3.204, 9.939, 22.929], [0.142, 10.352, 19.261], [7.31, 9.907, 19.104], [0.962, 4.861, 18.712], [9.863, 4.7, 22.438], [2.092, 8.186, 22.638], [7.336, 4.705, 22.643], [2.088, 4.687, 22.632], [0.615, 2.756, 20.118], [9.822, 2.948, 24.395], [5.867, 8.195, 24.036], [3.204, 2.939, 22.924], [7.251, 3.233, 17.071], [7.264, 1.186, 15.735], [0.874, 6.465, 20.65], [5.598, 4.984, 15.916], [1.759, 7.104, 15.285], [3.518, 4.612, 18.672], [7.826, 8.216, 15.375], [8.26, 1.334, 19.024], [3.803, 9.92, 17.301], [7.635, 6.25, 16.817], [8.997, 8.118, 18.726], [6.572, 7.762, 12.153], [0.941, 1.314, 15.674], [5.636, 7.309, 14.367], [9.901, 2.546, 14.573], [3.35, 5.309, 14.772], [9.781, 0.577, 16.123], [9.495, 4.389, 16.505]]}, "run_times": ["melt and quench of 2 cells with the learned potential PET-MAD, 64 runs (162 atoms): 2,706 to 5,179 s each on 4 vCPUs (AMD EPYC, Intel Xeon).", "r²SCAN relaxation, 128 runs (162 atoms): 121 to 1,333 s each on 16 vCPUs (AMD EPYC, Intel Xeon).", "HSE06 single point, 4 runs (162 atoms): 609 to 1,243 s each on 16 vCPUs (AMD EPYC, Intel Xeon)."]}